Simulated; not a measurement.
{"formula": "BiMgO(AsO4)", "space_group": "P-1", "property": "surface energy and band edges", "of": {"face": "(1 0 0)", "termination": "BiO, with O at 0.72 Å beneath it as cut"}, "method": {"name": "r²SCAN on a slab, with HSE06 for the band edges that are marked so", "program": "dft", "known_error": "In our tests on ten faces, ionisation energies were on average 0.4 eV off in HSE06 and 0.8 in r²SCAN, and up to 1.1 and 1.7 too low (MgO), and seven faces' affinities 0.3 and 0.4 eV off on average, and up to 0.9 and 1.2; the surface energy is untested."}, "notes": ["The cut breaks 4.6 Bi–O (2.24 Å) and 4.6 Mg–O (2.08 Å) bonds per nm², for the two new faces together.", "The slab is bare and stoichiometric. A learned potential (PET-OMat) chose its cut and starting positions, from which r²SCAN relaxed it, with its middle held. A reconstruction may have been missed.", "The remaining notes are on the crystal's structure and ground state.", "With spin–orbit coupling a gap in r²SCAN is usually too narrow, so it needn't be nearer the real one than the gap without."], "values": {"surface_energy_J_per_m2": 0.56, "ionisation_energy_eV": 6.31, "electron_affinity_eV": 2.25, "ionisation_energy_hse06_eV": 6.82, "electron_affinity_hse06_eV": 1.97, "gap_at_face_eV": 4.07, "tensile_surface_stress_averaged_over_directions_N_per_m": 0.3, "outer_atoms_move_out_from_slab_middle_A": {"Bi": -0.12, "O": 0.0}}, "structure": {"cell": {"a": 5.29, "b": 6.764, "c": 6.868, "alpha": 110.81, "beta": 107.95, "gamma": 95.86}, "sites": [["Bi", "2i", 0.0921, 0.2609, 0.0321], ["Mg", "2i", 0.331, 0.8656, 0.7295], ["As", "2i", 0.3425, 0.3161, 0.6127], ["O", "2i", 0.0814, 0.2751, 0.3742], ["O", "2i", 0.234, 0.1549, 0.7258], ["O", "2i", 0.2688, 0.9998, 0.0477], ["O", "2i", 0.3721, 0.7394, 0.4277], ["O", "2i", 0.4181, 0.5832, 0.7921]], "relaxed_in": "r²SCAN", "starting_structure": "a guess, made by putting other elements into another crystal's structure, and relaxing or resizing it with learned potentials", "slab": {"atoms": 80, "thickness_A": 24.4, "surface_cell": {"a": 6.76, "b": 6.87, "gamma": 110.8}}}, "ground_state": {"method": "r²SCAN", "program": "dft", "energy_above_hull_meV_per_atom": 0, "magnetic_order": "none"}, "notes_on_the_results": {"notes": ["The values leave out spin–orbit coupling, which takes the crystal's gap from 4.07 to 3.78 eV, and can move both band edges.", "The remaining notes are on the crystal's structure and ground state.", "Without spin–orbit coupling, a wide gap in r²SCAN of an oxide of Bi is typically within about 10% of the measured edge of absorption."]}, "run_times": {"this_property": ["The learned potential PET-OMat, first guess at the structure, which DFT may not use (16 atoms): 9 s on 4 vCPUs (AMD EPYC).", "The learned potential PET-OMat, screening and relaxations of candidate slabs, 3 runs (at most 128 atoms): from 73 s (1 face) to 13 min (19 faces) on 16 vCPUs (AMD EPYC), summing to 17 min.", "r²SCAN relaxation in a fixed cell, 6 runs (cell with vacuum, 7 steps): from 17 s (32 atoms, 12 k-points) to 42 s (80 atoms, 9 k-points) on 16 vCPUs (AMD EPYC), summing to 2.7 min.", "r²SCAN single point, 6 runs (cell with vacuum): from 11 s (32 atoms, 12 k-points) to 23 s (80 atoms, 9 k-points) on 16 vCPUs (AMD EPYC), summing to 94 s.", "r²SCAN single point, 6 runs: from 11 s (16 atoms, 45 k-points) to 26 s (48 atoms, 4 k-points, cell with vacuum) on 4 vCPUs (AMD EPYC), summing to 1.8 min.", "r²SCAN single point with band energies, 3 runs (cell with vacuum): from 36 s (48 atoms, 12 k-points, bands at 29 k-points) to 58 s (80 atoms, 9 k-points, bands at 20 k-points) on 16 vCPUs (AMD EPYC), summing to 2.2 min.", "r²SCAN single point with band energies (16 atoms, 36 k-points, bands at 1 k-point): 10 s on 4 vCPUs (AMD EPYC).", "HSE06 single point with band energies (16 atoms, 36 k-points, bands at 7 k-points): 16 s on 16 vCPUs (AMD EPYC).", "HSE06 single point, 3 runs (cell with vacuum): from 39 s (32 atoms, 6 k-points) to 44 s (48 atoms, 4 k-points) on 16 vCPUs (AMD EPYC), summing to 2.1 min.", "Together these used 7.0 vCPU-hours.", "These runs were for 3 cuts of its faces together."]}}